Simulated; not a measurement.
{"formula": "WCo3", "space_group": "P-6m2", "property": "dilute substitutional solute", "of": {"solute": "Al"}, "method": {"name": "r²SCAN supercell, relaxed in a fixed cell and corrected for its strain", "program": "dft", "known_error": "In pure non-magnetic metals, plain r²SCAN missed 22 measured heats of solution by 0.13 eV on average and up to 0.5, 32 changes of volume by 0.6 Å³ and up to 3.8, with transition metals' the worst, and 18 bindings with a vacancy by 0.07 eV and up to 0.2, and all three heats at saturation were 0.3 to 0.7 eV too high; no compound was checked; no magnet was checked in this functional."}, "notes": ["One atom of Al took the place of one of W or Co in an antiferromagnetic supercell of 104 atoms that repeats every 9.5 Å, and the atoms were relaxed in the fixed cell. Each of three unlike sites was calculated.", "No site between the atoms was calculated. Each relaxation kept its starting symmetry, so a lower form with less would have been missed. Zero-point motion and the entropy of vibrations are left out.", "An element's sites are numbered in the order in which the structure lists them.", "The values leave out spin–orbit coupling.", "The remaining notes are on the crystal's structure and ground state.", "r²SCAN can give a metal moments that are too large, or that the real one lacks, and can choose the wrong order."], "caution": "Some of these results are doubtful; see the notes after them.", "structure": {"cell": {"a": 2.624, "c": 8.227}, "sites": [["W", "1a", 0, 0, 0], ["Co", "1b", 0, 0, 0.5], ["Co", "2h", "1/3", "2/3", 0.2674]], "relaxed_in": "r²SCAN", "starting_structure": "an ordered model of a disordered alloy, made by putting other elements into a structure from the Materials Project or the Crystallography Open Database and relaxing it with the learned potential PET-OMat"}, "values": {"replaces": "W", "heat_of_solution_from_its_element_eV": -1.8, "chemical_potential_of_the_replaced_atom_for_that_heat_from_its_element_eV": 0.0, "heat_of_solution_at_saturation_eV": -0.73, "change_of_volume_Å3_per_solute_atom": -2.7}, "ground_state": {"method": "r²SCAN", "program": "dft", "energy_above_hull_meV_per_atom": 305, "magnetic_order": "antiferromagnetic"}, "notes_on_the_results": {"notes": ["Another defect let the crystal relax to a form that is 4 meV per atom lower, so the crystal may be unstable, though in a metal so small a gain may come from the sampling of k-points.", "Its heat of solution on W is −1.80 eV, counted from fcc Al (space group Fm-3m), so dissolving it gives off heat. That is for the growth of the host that favours the solute most, with a chemical potential, counted from the element at 0 K, of 0.00 eV for W, in equilibrium with elemental Co. It would be −1.05 eV on Co1 and −0.82 eV on Co2, in the growth that favours each. At saturation the heat on W is −0.73 eV, with chemical potentials, counted from the elements at 0 K, of −1.07 eV for Al and 0.00 eV for W, in equilibrium with elemental Co and solid CoAl from the Materials Project. With little or no cost even then, it may dissolve far beyond the dilute limit, or form a compound that isn't listed. The host lies 305 meV per atom above its competing phases, which set the chemical potentials. Its own atoms' are on average that much higher, and one element's may be several times that, which would shift the heats.", "Relaxing moves the nearest atoms: 6 W by 0.05 Å inwards on average; 6 Co by 0.02 Å outwards on average. By the cell's stress and the host's bulk modulus, each atom of Al would shrink the crystal by 2.7 Å³, or 22% of a mean atom's volume. The Al has next to no moment.", "The remaining notes are on the crystal's structure and ground state.", "Another structure of this formula, a measured one (COD 1524836) in space group P6_3/mmc, lies 217 meV per atom below the crystal."]}, "run_times": {"this_property": ["Choice of a supercell: 2 s on 16 vCPUs (Intel Xeon).", "r²SCAN single point, 3 runs (8 atoms, 1,404 k-points, spin-polarised): 80 to 85 s each on 16 vCPUs (AMD EPYC), summing to 4.2 min.", "r²SCAN single point, 3 runs (104 atoms, 108 k-points, spin-polarised): 26 to 30 min each on 32 vCPUs (Intel Xeon), summing to 85 min.", "r²SCAN relaxation in a fixed cell, 6 runs (104 atoms, 18 k-points, spin-polarised): from 8.2 min (6 steps) to 15 min (9 steps) on 16 vCPUs, summing to 68 min.", "Together these used 64 vCPU-hours.", "Its runs, timed or not, include those on the perfect crystal, but not any shared ones behind its elements' energies and its competing phases."]}}